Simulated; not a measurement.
{"formula": "AcIn2PuTe4", "space_group": "P2/m", "property": "effective masses", "method": {"name": "r²SCAN+rVV10 without spin–orbit coupling or phonons, as the bare bands' conductivity masses, averaged over each edge's carriers at 300 K", "program": "The DFT code and BoltzTraP2 26.3.1", "known_error": "We have no test on magnets or on bands as narrow as its electrons', whose masses depend strongly on the functional, and whose real carriers often hop as small polarons."}, "notes": ["A carrier's mass is the harmonic mean over directions.", "The distance to the next band is the least at one k-point, among the states within 0.1 eV of the edge.", "The moments are held in their order, which a real crystal may have lost at 300 K. Another order, even of nearly the same energy, can halve or double a heavy mass.", "In reality an actinide's 5f bands are much changed by spin–orbit coupling and by correlation, which are left out, so the figures for any edge that is made of them are only a rough guide.", "The remaining notes are on the crystal's structure and ground state.", "A partly filled 5f shell has several states in r²SCAN, and a calculation can end in one that is up to 0.1 eV per atom above the lowest, with another gap and another ranking of the magnetic orders.", "r²SCAN+rVV10 can choose the wrong magnetic order, or give one to a crystal that really has none."], "caution": "Some of these results are doubtful; see the notes after them.", "values": {"electron_mass_mₑ": 11, "electron_masses_by_direction_mₑ": {"along b": 5.1, "at 14° from [101]": 21, "at 11° from [10−1]": 49}, "electron_density_of_states_mass_mₑ": 16, "effective_density_of_conduction_states_at_300_K_per_cm3": 1.7e+21, "distance_to_the_next_conduction_band_of_its_spin_eV": 0.0, "hole_mass_mₑ": 0.51, "hole_masses_by_direction_mₑ": {"at 3° from c": 0.38, "along b": 0.57, "at 3° from the normal to the bc plane": 0.65}, "hole_density_of_states_mass_mₑ": 0.51, "effective_density_of_valence_states_at_300_K_per_cm3": 9.2e+18, "distance_to_the_next_valence_band_of_its_spin_eV": 0.35}, "structure": {"cell": {"a": 7.997, "b": 4.609, "c": 8.418, "beta": 108.46}, "sites": [["In", "1a", 0, 0, 0], ["In", "1e", 0.5, 0.5, 0], ["Ac", "1f", 0, 0.5, 0.5], ["Pu", "1g", 0.5, 0, 0.5], ["Te", "2m", 0.2583, 0, 0.7353], ["Te", "2n", 0.2699, 0.5, 0.2722]], "relaxed_in": "r²SCAN+rVV10", "starting_structure": "a calculated one from the Alexandria database"}, "ground_state": {"method": "r²SCAN+rVV10", "program": "dft", "energy_above_hull_meV_per_atom": 89, "magnetic_order": "antiferromagnetic"}, "notes_on_the_results": {"notes": ["The gap of these bands, 0.25 eV, is well under HSE06's, 0.83, so their edges may be other states than the real ones, or have other shapes.", "The magnetic cell is twice as large as the crystal's primitive cell. That folds the bands, so the next band can be the same one, brought from another wavevector.", "The remaining notes are on the crystal's structure and ground state.", "The ground state's moments on plutonium are the spins alone, without the orbital moments that spin–orbit coupling brings. The real moments on plutonium, and their order, may be quite different, or they may vanish.", "In r²SCAN+rVV10, a gap as narrow as this crystal's is often half the real one, or less."]}, "run_times": {"this_property": ["r²SCAN+rVV10 single point with band energies, 5 runs (16 atoms, 162 k-points, spin-polarised): from 3.4 min (bands at 33 k-points) to 17 min (bands at 232 k-points) on 16 vCPUs (Intel Xeon), summing to 44 min.", "BoltzTraP2, band interpolation and Boltzmann transport (16 atoms, 8 bands, 484 irreducible k-points): 3 s on 4 vCPUs (AMD EPYC).", "Together these used 12 vCPU-hours."]}}